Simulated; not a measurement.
{"formula": "Zn2SnSiN4", "space_group": "Pmn2_1", "property": "lattice thermal conductivity", "of": {"temperature_K": 600}, "method": {"name": "the phonons' Boltzmann equation with three-phonon, four-phonon and isotope scattering, and wave-like tunnelling between branches, on forces from r²SCAN", "program": "The DFT code, phono3py 4.13 and FourPhonon 1.3, with our own scripts for the force constants", "known_error": "In our test of r²SCAN near 300 K on 44 crystals that are bonded in three dimensions, it lay typically 13% above single crystals' measured values and 50% above polycrystals', and one in ten was off by a factor of 2."}, "notes": ["Sn and Si are ordered here on sites with like surroundings, over which a real sample may mix them at random. The conductivity is the ordered model's. Scattering by disorder is left out, so the disordered alloy's may be several times lower, above all where it mixes unlike masses.", "The conductivity is a mean over directions, for the perfect lattice as it is at 0 K, whether or not that survives to this temperature.", "The force constants were fitted to the forces in 86 randomly displaced supercells, with Born charges found by perturbation theory with r²SCAN.", "The strongest bonds set the cubic forces' share, which says little of a loosely held atom.", "The carriers' medians are weighted by the heat that each mode carries, and that of the free path needn't be the product of the other two. These medians follow whichever modes still carry the heat, so more scattering can raise them.", "Branches are counted from the lowest at each wavevector.", "The phonons' mesh has 441 wavevectors, and a listed mode's share of the heat is that of all its equivalent wavevectors together. The modes nearest Γ also stand for the longer waves that the mesh misses, so their shares, and those of the lowest frequencies, depend on the mesh.", "Tunnelling between branches is in the conductivity, and is left out of the shares of the heat and of the medians.", "The grains' walls are taken to scatter every phonon. The values by axis within one grain have the bulk crystal's tunnelling.", "Wavevectors q are in the reciprocal axes of the conventional cell.", "The values leave out spin–orbit coupling.", "The remaining notes are on the crystal's structure and ground state.", "The gap in r²SCAN is typically 20 to 30% too narrow, by our tests."], "structure": {"cell": {"a": 6.348, "b": 5.623, "c": 5.256}, "sites": [["Zn", "4b", 0.2486, 0.1654, 0], ["Sn", "2a", 0, 0.347, 0.5001], ["Si", "2a", 0, 0.6733, 0.0013], ["N", "2a", 0, 0.3771, 0.8934], ["N", "2a", 0, 0.6765, 0.3331], ["N", "4b", 0.2246, 0.8224, 0.8881]], "relaxed_in": "r²SCAN", "starting_structure": "a calculated one from the Alexandria database"}, "values": {"conductivity_W_per_m_K": 16, "conductivity_by_axis_W_per_m_K": {"a": 17, "b": 14, "c": 18}, "isotopically_pure_conductivity_W_per_m_K": 17, "conductivity_in_100_nm_grains_W_per_m_K": 7.1, "conductivity_by_axis_within_one_100_nm_grain_W_per_m_K": {"a": 7.7, "b": 5.9, "c": 7.8}, "frequency_below_which_heat_is_carried_in_100_nm_grains_cm-1": {"50%": 89, "90%": 155}, "percent_of_heat_by_the_lowest_three_branches_in_100_nm_grains": 78, "lattice_thermal_diffusivity_mm2_per_s": 5.1, "isochoric_heat_capacity_MJ_per_m3_K": 3.17, "heat_carriers": {"median_free_path_nm": 150, "median_speed_km_per_s": 3.5, "median_lifetime_ps": 33, "percent_of_heat_capacity_that_carries_half_the_heat": 0.45}, "frequency_below_which_heat_is_carried_cm-1": {"50%": 70, "90%": 115}, "percent_of_heat_by_frequency_cm-1": {"0 to 40": 15, "40 to 60": 25, "60 to 80": 23, "80 to 100": 16, "100 to 120": 12, "120 to 140": 3, "140 to 160": 1, "over 160": 4}, "percent_of_heat_by_branch": {"1": 34, "2": 28, "3": 28, "4": 3, "5": 2, "6": 1, "7 to 48": 6}, "modes_that_carry_the_most_heat": [{"branch": 3, "at": "q = (1/7, 0, 0)", "equivalent_wavevectors": 2, "frequency_cm-1": 55, "speed_km_per_s": 7.0, "lifetime_ps": 72, "percent_of_heat": 3.9}, {"branch": 3, "at": "q = (1/7, 1/7, 1/9)", "equivalent_wavevectors": 8, "frequency_cm-1": 91, "speed_km_per_s": 6.2, "lifetime_ps": 28, "percent_of_heat": 3.8}, {"branch": 3, "at": "q = (0, 1/7, 1/9)", "equivalent_wavevectors": 4, "frequency_cm-1": 75, "speed_km_per_s": 6.5, "lifetime_ps": 43, "percent_of_heat": 3.7}, {"branch": 3, "at": "q = (1/7, 0, 1/9)", "equivalent_wavevectors": 4, "frequency_cm-1": 71, "speed_km_per_s": 6.7, "lifetime_ps": 42, "percent_of_heat": 3.5}, {"branch": 1, "at": "q = (0, 0, 1/9)", "equivalent_wavevectors": 2, "frequency_cm-1": 25, "speed_km_per_s": 3.4, "lifetime_ps": 240, "percent_of_heat": 2.9}, {"branch": 3, "at": "q = (1/7, 1/7, 0)", "equivalent_wavevectors": 4, "frequency_cm-1": 79, "speed_km_per_s": 6.5, "lifetime_ps": 32, "percent_of_heat": 2.7}, {"branch": 2, "at": "q = (0, 0, 1/9)", "equivalent_wavevectors": 2, "frequency_cm-1": 26, "speed_km_per_s": 3.6, "lifetime_ps": 200, "percent_of_heat": 2.6}, {"branch": 3, "at": "q = (0, 1/7, 0)", "equivalent_wavevectors": 2, "frequency_cm-1": 60, "speed_km_per_s": 6.8, "lifetime_ps": 43, "percent_of_heat": 2.6}], "heat_capacity_weighted_anharmonic_linewidth_percent_of_frequency": 1.6, "cubic_forces_at_classical_thermal_displacements_percent_of_harmonic": 20, "four_phonon_percent_of_heat_carrying_phonons_scattering": 9, "tunnelling_percent_of_conductivity": 2}, "ground_state": {"method": "r²SCAN", "program": "dft", "energy_above_hull_meV_per_atom": 21, "magnetic_order": "none"}, "notes_on_the_results": {"notes": ["The conductivity would be 9% higher without four-phonon scattering, and unchanged in the relaxation-time approximation.", "Our own correction for the longest sound waves, which phono3py's mesh samples poorly, gives 18% of the conductivity.", "Tunnelling isn't calculated again for the mean values without four-phonon scattering, with one isotope of each element and in grains, but is held at 0.27 W/(m K).", "By the fitted force constants, the lowest optical mode at Γ is 119 cm⁻¹, moving the atoms mostly along b, with 54% of its kinetic energy on Sn and 38% on Zn; and the lowest mode of the waves that double the cell, at q = (0, 1/2, 0), is 82 cm⁻¹, moving the atoms mostly along a, with 45% of its kinetic energy on Sn, 33% on Zn and 14% on N.", "A separate calculation of its harmonic spectrum, by frozen waves, found no imaginary mode at its own wavevectors."]}, "run_times": {"this_property": ["Drawing of randomly displaced supercells: 2 s on 4 vCPUs (AMD EPYC).", "r²SCAN single point, 90 runs: from 10 s (64 atoms, 2×2×2 k-mesh) to 36 s (80 atoms, 12 k-points) on 16 vCPUs (AMD EPYC), summing to 25 min.", "r²SCAN DFPT permittivity and Born charges with their ground state (16 atoms, 96 k-points, further k-points of its own for the field's response): 44 s on 16 vCPUs (AMD EPYC).", "phono3py and FourPhonon, phonon Boltzmann transport with three-phonon scattering and randomly sampled four-phonon processes, after a fit of force constants to given forces (16 atoms, 441 three-phonon q-points): 3.2 min on 16 vCPUs (AMD EPYC).", "Together these used 7.8 vCPU-hours."]}}